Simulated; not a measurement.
{"series": "Core levels after adsorption of the methylsilanes on bare NiAl(110)", "what_changes": "the number of methyl groups", "about": "These values are gathered from the members' own records, and the series may have further members that aren't given here. A pair of members is compared in the methods that have both. The methods disagree on it if two put it in opposite orders, each by more than any stated margin, and it's otherwise too close to tell if one is within that margin. Signs are counted likewise. A percentage is null where the mean size is within the margin. Agreement between methods doesn't show that they're right.", "quantities": [{"quantity": "Si 2p3/2 binding energy from the Fermi level, in eV", "methods_and_checks": ["Plane-wave PAW DFT in VASP 6.6.1, as the difference of total energies with and without a core hole, corrected on a surface for the hole's periodic images. Each functional takes the same structure, which r²SCAN+rVV10 in our DFT code relaxed, mostly from a learned potential's proposal. Each element's binding energies are tied to one measured line, so the functionals' agreement on their size shows little, and it's their changes between members that test them. The runs have a frozen core, and on our test molecules r²SCAN's 2p shifts of Al, Si, P and S were on average 6 to 7% larger than all-electron PySCF's, by up to 0.6 eV, and some metals' were off by as large a share or more. A small shift whose initial- and final-state parts nearly cancel can be off by a larger one. A member with unlike atoms of an element gives the sort that its note names. Unless the quantity names an element, that atom can be of another element from one member to the next, as the one that binds comes first. Outside metals each face has its own zero, its vacuum level, so a change of binding energy between faces includes that of their potentials, and spectra wouldn't show it as it stands. Members can differ in their site and coverage, and their own records have the known errors."], "members": [{"member": "SiH4", "note": "2p3/2 of Si in SiH4, bonded to 4 H, and to 2 Ni of the surface; its own record has a doubt; its sort is unchecked against measurements", "r²SCAN": 100.16, "RPBE": 100.19, "PBEsol": 100.19}, {"member": "SiHMe3", "note": "2p3/2 of Si in SiHMe3, bonded to H and 3 C; its sort is unchecked against measurements", "r²SCAN": 100.18, "RPBE": 100.19, "PBEsol": 100.17}], "agreement": {"margin": 0.1, "all methods": {"on_each_member's_sign": {"agree": 2, "disagree": 0}, "on_each_pair's_order": {"agree": 0, "disagree": 0, "too_close_to_tell": 1}}, "RPBE against r²SCAN": {"on_each_member's_sign": {"agree": 2, "disagree": 0}, "on_each_pair's_order": {"agree": 0, "disagree": 0, "too_close_to_tell": 1}, "mean_difference": 0.02, "mean_absolute_difference_as_percent_of_the_mean_size": 0.0, "mean_absolute_difference_in_changes_between_members_as_percent_of_their_mean_size": null}, "PBEsol against r²SCAN": {"on_each_member's_sign": {"agree": 2, "disagree": 0}, "on_each_pair's_order": {"agree": 0, "disagree": 0, "too_close_to_tell": 1}, "mean_difference": 0.01, "mean_absolute_difference_as_percent_of_the_mean_size": 0.0, "mean_absolute_difference_in_changes_between_members_as_percent_of_their_mean_size": null}}}, {"quantity": "shift of the named atom's line from the free molecule's, in eV", "methods_and_checks": ["Plane-wave PAW DFT in VASP 6.6.1, as the difference of total energies with and without a core hole, corrected on a surface for the hole's periodic images. Each functional takes the same structure, which r²SCAN+rVV10 in our DFT code relaxed, mostly from a learned potential's proposal. Each element's binding energies are tied to one measured line, so the functionals' agreement on their size shows little, and it's their changes between members that test them. The runs have a frozen core, and on our test molecules r²SCAN's 2p shifts of Al, Si, P and S were on average 6 to 7% larger than all-electron PySCF's, by up to 0.6 eV, and some metals' were off by as large a share or more. A small shift whose initial- and final-state parts nearly cancel can be off by a larger one. A member with unlike atoms of an element gives the sort that its note names. Unless the quantity names an element, that atom can be of another element from one member to the next, as the one that binds comes first. Outside metals each face has its own zero, its vacuum level, so a change of binding energy between faces includes that of their potentials, and spectra wouldn't show it as it stands. Members can differ in their site and coverage, and their own records have the known errors."], "members": [{"member": "SiH4", "note": "2p3/2 of Si in SiH4, bonded to 4 H, and to 2 Ni of the surface; counted from free SiH4's Si bonded to 4 H; its own record has a doubt; its sort is unchecked against measurements", "r²SCAN": -2.12, "RPBE": -2.3, "PBEsol": -2.1}, {"member": "SiHMe3", "note": "2p3/2 of Si in SiHMe3, bonded to H and 3 C; counted from free SiHMe3's Si bonded to H and 3 C; its sort is unchecked against measurements", "r²SCAN": -0.96, "RPBE": -1.12, "PBEsol": -1.01}], "agreement": {"margin": 0.1, "all methods": {"on_each_member's_sign": {"agree": 2, "disagree": 0}, "on_each_pair's_order": {"agree": 1, "disagree": 0}}, "RPBE against r²SCAN": {"on_each_member's_sign": {"agree": 2, "disagree": 0}, "on_each_pair's_order": {"agree": 1, "disagree": 0}, "mean_difference": -0.17, "mean_absolute_difference_as_percent_of_the_mean_size": 11.0, "mean_absolute_difference_in_changes_between_members_as_percent_of_their_mean_size": 1.7}, "PBEsol against r²SCAN": {"on_each_member's_sign": {"agree": 2, "disagree": 0}, "on_each_pair's_order": {"agree": 1, "disagree": 0}, "mean_difference": -0.015, "mean_absolute_difference_as_percent_of_the_mean_size": 2.3, "mean_absolute_difference_in_changes_between_members_as_percent_of_their_mean_size": 6.0}}}, {"quantity": "shift from the substrate's own line, of a surface atom that the species has changed, in eV", "methods_and_checks": ["Plane-wave PAW DFT in VASP 6.6.1, as the difference of total energies with and without a core hole, corrected on a surface for the hole's periodic images. Each functional takes the same structure, which r²SCAN+rVV10 in our DFT code relaxed, mostly from a learned potential's proposal. Each element's binding energies are tied to one measured line, so the functionals' agreement on their size shows little, and it's their changes between members that test them. The runs have a frozen core, and on our test molecules r²SCAN's 2p shifts of Al, Si, P and S were on average 6 to 7% larger than all-electron PySCF's, by up to 0.6 eV, and some metals' were off by as large a share or more. A small shift whose initial- and final-state parts nearly cancel can be off by a larger one. A member with unlike atoms of an element gives the sort that its note names. Unless the quantity names an element, that atom can be of another element from one member to the next, as the one that binds comes first. Outside metals each face has its own zero, its vacuum level, so a change of binding energy between faces includes that of their potentials, and spectra wouldn't show it as it stands. Members can differ in their site and coverage, and their own records have the known errors."], "members": [{"member": "SiH4", "note": "2p3/2 of surface Ni bonded to H, 6 Al and 4 Ni, and to Si of the species; its own record has a doubt; its sort is unchecked against measurements", "r²SCAN": 0.51, "RPBE": 0.47, "PBEsol": 0.46}, {"member": "SiHMe3", "note": "2p3/2 of surface Ni bonded to H, 6 Al and 4 Ni; its sort is unchecked against measurements", "r²SCAN": -0.19, "RPBE": -0.21, "PBEsol": -0.2}], "agreement": {"margin": 0.1, "all methods": {"on_each_member's_sign": {"agree": 2, "disagree": 0}, "on_each_pair's_order": {"agree": 1, "disagree": 0}}, "RPBE against r²SCAN": {"on_each_member's_sign": {"agree": 2, "disagree": 0}, "on_each_pair's_order": {"agree": 1, "disagree": 0}, "mean_difference": -0.03, "mean_absolute_difference_as_percent_of_the_mean_size": 8.6, "mean_absolute_difference_in_changes_between_members_as_percent_of_their_mean_size": 2.9}, "PBEsol against r²SCAN": {"on_each_member's_sign": {"agree": 2, "disagree": 0}, "on_each_pair's_order": {"agree": 1, "disagree": 0}, "mean_difference": -0.03, "mean_absolute_difference_as_percent_of_the_mean_size": 8.6, "mean_absolute_difference_in_changes_between_members_as_percent_of_their_mean_size": 5.7}}}]}